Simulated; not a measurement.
{"formula": "BiNpN", "space_group": "P4/nmm", "property": "band gap", "method": {"name": "HSE06, without phonons or spin–orbit coupling", "program": "dft", "known_error": "In our tests HSE06 left no gap in two magnets that are measured to have one of about 1 eV or more."}, "notes": ["The calculation keeps the crystal's symmetry, so it could miss a gap that needs orbitals or charges to order, or atoms to pair.", "The remaining notes are on the crystal's structure and ground state.", "A partly filled 5f shell has several states in r²SCAN, and a calculation can end in one that is up to 0.1 eV per atom above the lowest, with another gap and another ranking of the magnetic orders. In our tests, r²SCAN's volumes for metals with moments on uranium, plutonium or americium ran from 6% too small to 15% too large.", "The ground state's moments on neptunium are the spins alone, without the orbital moments that spin–orbit coupling brings. The real moments on neptunium, and their order, may be quite different, and in many such metals they vanish.", "DFT can miss strong correlation in the 5f bands of neptunium, so the real states at the Fermi level may be quite different.", "r²SCAN can give a metal moments that are too large, or that the real one lacks, and can choose the wrong order."], "caution": "Some of these results are doubtful; see the notes after them.", "structure": {"origin_choice": 2, "cell": {"a": 4.078, "c": 7.92}, "sites": [["Bi", "2c", 0.25, 0.25, 0.4156], ["Np", "2c", 0.25, 0.25, 0.8695], ["N", "2a", 0.75, 0.25, 0]], "relaxed_in": "r²SCAN", "starting_structure": "a calculated one from the Alexandria database"}, "values": {"band_gap_eV": 0.0}, "ground_state": {"method": "r²SCAN", "program": "dft", "energy_above_hull_meV_per_atom": 45, "band_gap_eV": 0.0, "band_gap_with_spin_orbit_eV": 0.0, "magnetic_order": "ferromagnetic", "kind_of_order_is_decided_in_this_method": false}, "notes_on_the_results": {"notes": ["Neither spin has a gap at the Fermi level in HSE06.", "HSE06's state is the lower of two that were found with the d or f orbitals filled differently, by 13 meV per atom.", "The remaining notes are on the crystal's structure and ground state.", "The magnetic order is undecided, since an order that lay near or below parallel spins in rougher runs has no final run on this structure.", "An earlier run with moments ended about 25 meV per atom below the ground state that is given, in a state of the electrons that the final runs didn't find again. So the crystal's energy is probably too high by about that, and the differences between its magnetic orders are in doubt.", "A distortion to a lower symmetry strains the crystal by up to 0.4% and shifts atoms by up to 0.02 Å, which is averaged out in the structure that is given."]}, "run_times": {"this_property": ["HSE06 single point with band energies (12 atoms, 72 k-points, bands at 9 k-points, spin-polarised): 21 min on 16 vCPUs (Intel Xeon).", "HSE06 single point with band energies, 2 runs (12 atoms, 72 k-points, bands at 9 k-points, spin-polarised): 12 to 44 min each on 32 vCPUs (Intel Xeon).", "PBEsol+U single point, 3 runs (12 atoms, 12 k-points, spin-polarised): 20 s to 3.6 min each on 4 vCPUs (Intel Xeon), summing to 4.5 min.", "PBEsol+U search for the lowest filling of the orbitals (12 atoms, 12 k-points, spin-polarised, light settings): 4.2 min on 4 vCPUs (Intel Xeon).", "HSE06 single point with band energies, with its SCF unconverged, 2 runs (12 atoms, 72 k-points, bands at 9 k-points, spin-polarised): 1.8 to 2.2 min each on 32 vCPUs.", "Together these used 38 vCPU-hours."]}}